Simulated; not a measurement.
{"formula": "Ca0.25Y0.75Mo6S8", "space_group": "R-3", "property": "random alloy", "of": {"alloy": "Ca1-xYxMo6S8", "x": 0.75}, "method": {"name": "r²SCAN on a special quasirandom cell of 120 atoms, at 0 K and without the entropy of mixing", "program": "The DFT code, and icet 4.0 for the arrangement", "known_error": "We have no test on such alloys, and in our tests on eight alloys of two metals, the mixing energy missed the measured or fitted one by 17 meV per atom on average, and by 48 in Cu–Au."}, "notes": ["In our tests two codes' mixing energies differed by up to 1.3 meV per atom, which here would be 0.10 eV in the interaction parameter.", "Neither end member was found to have moments, and the cell was calculated without spin.", "The cell holds only 2 Ca atoms, so it is a rough stand-in for a random alloy.", "The distances are means over each shared site's 8 nearest atoms."], "structure": {"cell": {"a": 9.166, "c": 11.326}, "sites": [[{"Ca": 0.25, "Y": 0.75}, "3a", 0, 0, 0], ["Mo", "18f", 0.0172, 0.1747, 0.4024], ["S", "6c", 0, 0, 0.2385], ["S", "18f", 0.0004, 0.3781, 0.2512]], "relaxed_in": "r²SCAN", "starting_structure": "one between the relaxed CaMo6S8 and YMo6S8, both begun in the structure of CaMo6S8, which is a calculated one from the Materials Project"}, "values": {"mixing_energy_meV_per_atom": 0.1, "interaction_parameter_eV_per_shared_site": 0.011, "formation_energy_eV_per_atom": -1.056, "density_g_per_cm3": 5.49, "volume_Å3_per_atom": 18.31, "volume_above_vegards_law_percent": 0.0, "mean_nearest_neighbour_distances_Å": {"Ca–S": 2.98, "Y–S": 2.93}}, "ground_state": {"method": "r²SCAN", "program": "dft", "energy_above_hull_meV_per_atom": 0}, "notes_on_the_results": {"notes": ["The mixing energy takes the end members on the cell's own k-points, and would be 0.2 meV per atom with them on their usual meshes. In our tests on small cells of metals, the k-points left errors of up to 4 meV per atom in the mixing energy.", "The structure is the supercell's average, in CaMo6S8's symmetry, and the atoms lie up to 0.09 Å from its sites. A learned potential took the relaxation's first steps, and DFT finished it.", "The formation energy is relative to fcc Ca, hcp Y (ferromagnetic in r²SCAN, unlike the real metal; the moments lower that metal by about 40 meV per Y atom), bcc Mo and orthorhombic S₈."]}, "run_times": {"this_property": ["r²SCAN single point, 3 runs (15 atoms): from 9 s (32 k-points, spin-polarised) to 12 s (128 k-points, light settings) on 4 vCPUs (AMD EPYC), summing to 31 s.", "r²SCAN single point, 9 runs: from 6 s (15 atoms, 324 k-points) to 17 s (15 atoms, 112 k-points, spin-polarised, light settings) on 16 vCPUs (AMD EPYC), summing to 89 s.", "r²SCAN relaxation, 2 runs (15 atoms, 128 k-points, spin-polarised, 6 steps): 21 to 32 s each on 16 vCPUs (AMD EPYC).", "r²SCAN single point with band energies (15 atoms, 196 k-points, bands at 136 k-points): 12 s on 16 vCPUs (AMD EPYC).", "The learned potential PET-MAD, first guess at the structure, which DFT may not use (15 atoms): 18 s on 4 vCPUs (AMD EPYC).", "r²SCAN single point, 2 runs (15 atoms): 9 s (128 k-points, light settings) and 11 s (32 k-points, spin-polarised) on 4 vCPUs (AMD EPYC).", "r²SCAN single point, 6 runs: from 7 s (15 atoms, 128 k-points, spin-polarised, light settings) to 5.3 min (120 atoms, 48 k-points) on 16 vCPUs (AMD EPYC), summing to 6.7 min.", "r²SCAN relaxation, 2 runs (5 steps): 8 s (15 atoms, 128 k-points) and 6.5 min (120 atoms, 3×3×3 k-mesh) on 16 vCPUs (AMD EPYC).", "r²SCAN single point with band energies (15 atoms, 196 k-points, bands at 148 k-points): 14 s on 16 vCPUs (AMD EPYC).", "The learned potential PET-MAD, relaxations of the shaken end members, with the choice of their supercell (120 atoms): 48 s on 4 vCPUs (Intel Xeon).", "icet and the learned potential PET-MAD, search for a special quasirandom structure, and its relaxation to start DFT from (120 atoms): 48 s on 4 vCPUs (Intel Xeon).", "Together these used 4.5 vCPU-hours.", "Its runs, timed or not, include those on its pure end members."]}}